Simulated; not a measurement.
{"formula": "CaPt2Sn2", "space_group": "P4/nmm", "property": "orbital make-up of the electronic states", "method": {"name": "r²SCAN, with Löwdin's projections of the states", "program": "our DFT code", "known_error": "In our tests on 61 crystals, our DFT code and VASP agreed within 0.05 eV on a centre and 1 point on a share nine times in ten, but another choice of orbitals often changes a share by 10 to 60% of itself, and typically moves a centre by 0.1 eV, or by 0.3 for an early metal's d and 0.7 for a metal's p."}, "notes": ["Our DFT code projects the states on free atoms' orbitals, made orthogonal by Löwdin's method, and our own script averages over energy, so counts and shares are approximate.", "A shell's centre is the mean energy of the middle 80% of its filled states, over all its element's atoms, and its marks are the means around their 10% and 90% points. Its count includes its share of the bonds, so a formally empty shell has one too.", "Energies are from the Fermi level, and states are counted down to −12 eV, or −17 for Sn 5s and Sn 5p. A shell may have gaps between its marks, so its centre is a mean and needn't be a level. Weight in a distant band can pull a mark far out, and the centre too.", "Densities of states are of both spins, and are converged to about 5%, except beside narrow peaks and in dips. Those at the Fermi level are averaged over about 0.1 eV, so beside a steep edge they take in its tail.", "The rest of the states lies in shells that aren't named, such as most elements' outer s, or in no orbital, as between the atoms. Most metals' empty p shells aren't projected on, so their neighbours' counts and shares take in part of that weight.", "The empty d shell of Ca is projected on for the shares, and not for the counts.", "The d shell of Ca is wide enough to take in part of the neighbours' states, so its weight at the Fermi level can be too high.", "These states are calculated without spin–orbit coupling, which would split Pt 5d and Sn 5p."], "caution": "The crystal's structure or ground state is in some doubt; see the notes after the results.", "structure": {"origin_choice": 2, "cell": {"a": 4.557, "c": 10.754}, "sites": [["Ca", "2c", 0.25, 0.25, 0.2406], ["Pt", "2a", 0.75, 0.25, 0], ["Pt", "2c", 0.25, 0.25, 0.631], ["Sn", "2b", 0.75, 0.25, 0.5], ["Sn", "2c", 0.25, 0.25, 0.8728]], "relaxed_in": "r²SCAN", "starting_structure": "a calculated one from the Alexandria database"}, "values": {"filled_shells": {"Pt 5d": {"electrons_per_atom": 9.2, "centre_eV": -3.55, "lower_mark_eV": -5.1, "upper_mark_eV": -1.9}, "Sn 5s": {"electrons_per_atom": 1.5, "centre_eV": -7.92, "lower_mark_eV": -10.1, "upper_mark_eV": -2.1}, "Sn 5p": {"electrons_per_atom": 2.9, "centre_eV": -3.52, "lower_mark_eV": -6.5, "upper_mark_eV": -0.5}}, "states_at_the_fermi_level_per_eV_per_atom": 0.39, "mean_states_per_eV_per_atom_in_ranges_from_the_fermi_level": {"−1.5 to 0 eV": 0.46, "−0.3 to 0 eV": 0.45, "0 to 0.3 eV": 0.38, "0 to 1.5 eV": 0.38}, "shares_at_the_fermi_level_percent": {"Sn 5p": 42, "Pt 5d": 26, "Ca 3d": 17, "Sn 5s": 4, "the rest": 11}, "states_at_the_fermi_level_per_eV_per_atom_of_its_element": {"Ca 3d": 0.33, "Pt 5d": 0.26, "Sn 5s": 0.042, "Sn 5p": 0.41}}, "ground_state": {"method": "r²SCAN", "program": "our DFT code", "energy_above_hull_meV_per_atom": 51, "magnetic_order": "none"}, "notes_on_the_results": {"notes": ["Within 1.5 eV of the Fermi level the density of states, per eV and atom and averaged over about 0.1 eV, is highest (0.64) at −0.65 eV. Within 1.5 eV of the Fermi level it is lowest (0.30) at the upper end of that range.", "The remaining notes are on the crystal's structure and ground state.", "Another structure of this formula, one built by analogy with a form of CaPt₂Ge₂, in space group P2_1/m, lies 13 meV per atom below the crystal."]}, "run_times": {"this_property": ["Our DFT code, r²SCAN single point with density of states, 2 runs (10 atoms, 256 k-points, 1,350-point k-mesh for the density of states): 15 to 33 s each on 16 vCPUs.", "Of these, the runs added for the analysis of the shells (methods run: r²SCAN) used 8.8 vCPU-minutes.", "Of these, the runs added for the analysis of the Fermi level (methods run: r²SCAN) used 4.0 vCPU-minutes.", "A calculation may also rest on runs that weren't added for it."]}}